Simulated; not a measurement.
{"formula": "C11H15N3O3", "space_group": "P-1", "property": "spin–orbit splittings at the band edges", "method": {"name": "r²SCAN with spin–orbit coupling", "program": "dft", "known_error": "In our tests on 11 semiconductors with no atom heavier than tellurium, r²SCAN's split-off energies were typically 5% under the measured ones (in Carrier and Wei, arXiv:cond-mat/0403409), while its gaps are usually too narrow, and its spin splittings have had only one test against measurement (Sakano et al., arXiv:1205.3005)."}, "notes": ["The bands, and so the gap, were made self-consistent with spin–orbit coupling, with no atom moved.", "The crystal has an inversion, which with time reversal keeps every level twofold, so no band's spins are split.", "Coordinates of k are in the reciprocal axes of the conventional cell.", "The remaining notes are on the crystal's structure and ground state.", "In a crystal of molecules, the gap in r²SCAN+rVV10 was typically 35 to 45% narrower than by G₀W₀ in our tests."], "structure": {"cell": {"a": 6.797, "b": 7.472, "c": 12.795, "alpha": 89.12, "beta": 74.72, "gamma": 64.46}, "sites": [["C", "2i", 0.0953, 0.1255, 0.1424], ["C", "2i", 0.1354, 0.2529, 0.6856], ["C", "2i", 0.1514, 0.1988, 0.4976], ["C", "2i", 0.2322, 0.0491, 0.6937], ["C", "2i", 0.2397, 0.2675, 0.9871], ["C", "2i", 0.2505, 0.989, 0.5063], ["C", "2i", 0.2908, 0.9155, 0.604], ["C", "2i", 0.303, 0.8611, 0.413], ["C", "2i", 0.3926, 0.3583, 0.9322], ["C", "2i", 0.3919, 0.238, 0.143], ["C", "2i", 0.3931, 0.6966, 0.6122], ["H", "2i", 0.0215, 0.4746, 0.5881], ["H", "2i", 0.0653, 0.7535, 0.8101], ["H", "2i", 0.0622, 0.0452, 0.0841], ["H", "2i", 0.0925, 0.331, 0.8365], ["H", "2i", 0.1722, 0.0253, 0.1982], ["H", "2i", 0.2603, -0.0014, 0.7703], ["H", "2i", 0.2683, 0.6405, 0.6129], ["H", "2i", 0.3108, 0.5162, 0.9643], ["H", "2i", 0.3658, 0.3926, 0.1453], ["H", "2i", 0.3423, 0.2067, 0.2267], ["H", "2i", 0.4165, 0.3474, 0.8446], ["H", "2i", 0.447, 0.6611, 0.6858], ["H", "2i", 0.4282, 0.8612, 0.8951], ["H", "2i", 0.4414, 0.7118, 0.0526], ["H", "2i", 0.4597, 0.3845, 0.4577], ["O", "2i", 0.0713, 0.3922, 0.7649], ["O", "2i", 0.1087, 0.2754, 0.4139], ["O", "2i", 0.1023, 0.2515, 0.9428], ["N", "2i", 0.1029, 0.3203, 0.5903], ["N", "2i", 0.2494, 0.2063, 0.0849], ["N", "2i", 0.3438, 0.7568, 0.336]], "relaxed_in": "r²SCAN+rVV10", "starting_structure": "a measured one from the Crystallography Open Database"}, "values": {"r²SCAN_gap_without_the_coupling_eV": 3.07, "r²SCAN_gap_with_the_coupling_eV": 3.07, "valence_top_at": "zone-boundary point k = (0, 0, 0.5)", "conduction_bottom_at": "Γ", "valence_spin_splitting_meV": 0, "valence_spin_splitting_coefficient_α_eV_Å": 0, "conduction_spin_splitting_meV": 0, "conduction_spin_splitting_coefficient_α_eV_Å": 0}, "ground_state": {"method": "r²SCAN+rVV10", "program": "dft", "energy_above_hull_meV_per_atom": 161, "magnetic_order": "none"}, "notes_on_the_results": {"notes": ["Without the coupling, neither edge is a threefold level that lies clear of the other bands, so no split-off energy is given.", "The remaining notes are on the crystal's structure and ground state.", "Its volume ends 7% smaller than in the measured structure from which it began. The calculation leaves out thermal and zero-point expansion."]}, "run_times": {"this_property": ["r²SCAN single point, 2 runs (64 atoms): 11 s (24 k-points) and 34 s (90 k-points) on 16 vCPUs (Intel Xeon).", "r²SCAN single point with band energies, 2 runs (64 atoms, 24 k-points): 7 s (bands at 29 k-points) and 34 s (bands at 89 k-points) on 16 vCPUs.", "r²SCAN+SOC single point with band energies (64 atoms, 24 k-points, with a search for the band edges over many further k-points): 15 s on 16 vCPUs (AMD EPYC).", "Together these used 27 vCPU-minutes."]}}